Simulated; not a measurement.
{"formula": "Y2GaAl", "space_group": "P2_1/m", "property": "orbital make-up of the electronic states", "method": {"name": "r²SCAN, with Löwdin's projections of the states", "program": "our DFT code", "known_error": "In our tests on 61 crystals, our DFT code and VASP agreed within 0.05 eV on a centre and 1 point on a share nine times in ten, but another choice of orbitals often changes a share by 10 to 60% of itself, and typically moves a centre by 0.1 eV, or by 0.3 for an early metal's d and 0.7 for a metal's p."}, "notes": ["Our DFT code projects the states on free atoms' orbitals, made orthogonal by Löwdin's method, and our own script averages over energy, so counts and shares are approximate.", "A shell's centre is the mean energy of the middle 80% of its filled states, over all its element's atoms, and its marks are the means around their 10% and 90% points. Its count includes its share of the bonds, so a formally empty shell has one too.", "Energies are from the Fermi level, and states are counted down to −17 eV. A shell may have gaps between its marks, so its centre is a mean and needn't be a level. Weight in a distant band can pull a mark far out, and the centre too.", "Densities of states are of both spins, and are converged to about 5%, except beside narrow peaks and in dips. Those at the Fermi level are averaged over about 0.1 eV, so beside a steep edge they take in its tail.", "The rest of the states lies in shells that aren't named, such as most elements' outer s, or in no orbital, as between the atoms. Most metals' empty p shells aren't projected on, so their neighbours' counts and shares take in part of that weight.", "The d shell of Y is wide enough to take in part of the neighbours' states, so its weight in the filled states and at the Fermi level can be too high."], "caution": "The crystal's structure or ground state is in some doubt; see the notes after the results.", "values": {"filled_shells": {"Y 4d": {"electrons_per_atom": 1.9, "centre_eV": -1.41, "lower_mark_eV": -4.9, "upper_mark_eV": -0.2}, "Ga 4s": {"electrons_per_atom": 1.1, "centre_eV": -6.25, "lower_mark_eV": -7.7, "upper_mark_eV": -3.0}, "Ga 4p": {"electrons_per_atom": 2.5, "centre_eV": -1.79, "lower_mark_eV": -4.7, "upper_mark_eV": -0.5}, "Al 3p": {"electrons_per_atom": 2.4, "centre_eV": -1.72, "lower_mark_eV": -5.6, "upper_mark_eV": -0.4}}, "states_at_the_fermi_level_per_eV_per_atom": 0.58, "mean_states_per_eV_per_atom_in_ranges_from_the_fermi_level": {"−1.5 to 0 eV": 0.89, "−0.3 to 0 eV": 0.68, "0 to 0.3 eV": 0.56, "0 to 1.5 eV": 0.57}, "shares_at_the_fermi_level_percent": {"Y 4d": 70, "Al 3p": 13, "Ga 4p": 12, "the rest": 4}, "states_at_the_fermi_level_per_eV_per_atom_of_its_element": {"Y 4d": 0.82, "Ga 4s": 0.006, "Ga 4p": 0.29, "Al 3p": 0.3}}, "structure": {"cell": {"a": 5.925, "b": 4.112, "c": 8.544, "beta": 108.5}, "sites": [["Y", "2e", 0.2054, 0.25, 0.4256], ["Y", "2e", 0.7151, 0.25, 0.9335], ["Ga", "2e", 0.1421, 0.25, 0.787], ["Al", "2e", 0.6419, 0.25, 0.2853]], "relaxed_in": "r²SCAN", "starting_structure": "a calculated one from the Alexandria database"}, "ground_state": {"method": "r²SCAN", "program": "our DFT code", "energy_above_hull_meV_per_atom": 4, "magnetic_order": "ferromagnetic"}, "notes_on_the_results": {"notes": ["Within 1.5 eV of the Fermi level the density of states, per eV and atom and averaged over about 0.1 eV, is highest (1.37) at −0.65 eV. It stays above half of that from −1.13 to −0.18 eV. Within 1.5 eV of the Fermi level it is lowest (0.45) at the upper end of that range.", "The remaining notes are on the crystal's structure and ground state.", "DFT often gives a metal weak moments that the real one lacks, so this one's may not be real."]}, "run_times": {"this_property": ["Our DFT code, r²SCAN single point with density of states (8 atoms, 315 k-points, 1,536-point k-mesh for the density of states, spin-polarised): 68 s on 16 vCPUs (AMD EPYC)."]}}